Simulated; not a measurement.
{"film": "amorphous In–Ga–Zn oxide (In:Ga:Zn = 1:2:1)", "defect": "one N in place of an O", "series": "N atoms in place of O in amorphous In–Ga–Zn oxide (In:Ga:Zn = 1:2:1), from site to site", "method": "Plane-wave PAW DFT in our DFT code, at the one k-point (¼, ¼, ¼) and at the film's own fixed lattice. r²SCAN found the structures, with the middle of a smooth cutoff at 330 eV in the searches and then at 540 eV. HSE06, DD-PBE0 and HISS are single points at those structures, at 510 eV. DD-PBE0 has 1/ε∞ = 0.287 of exact exchange, by the film's calculated ε∞, and HISS is a double range-separated hybrid. An even number of electrons was relaxed without spin, and then tested for a lower magnetic state in r²SCAN, but not in the hybrids. \"HSE06, relaxed\" is no single point, but has each structure converged again in HSE06. At each charge DFT relaxed starting structures about the site. Where a first round of those gave a form of the wanted sort, with an even number of electrons, a learned potential proposed more. The lowest form of that sort was taken, which needn't be the lowest in the cell. Where hops were searched, it then settled, step by step, into any lower minimum that it reaches with its charge kept, either over less than 0.2 eV or, if that minimum is no hop away, by a way no higher than its lowest hop. The film wasn't annealed about it. At −1 it's the ion N³⁻ at the chosen O's site, or within 2.5 Å of it. At 0 that N has one hole, and at +1 it's bonded to a neighbouring O, wherever the two then lie. A lone N with two holes, or one that is bonded to several O, wasn't searched. A single hole counts as trapped if two atoms have at least 0.45 of its spin in r²SCAN, by Hirshfeld's moments. r²SCAN tends to spread a hole, and to distort the film too little about it. It may find none where a hybrid would, and the hybrids' single points may bind one too weakly. That, or a missed form, would make the correlation energy U too low. A formation energy has the Fermi level at the same method's conduction edge, counts N from ½N₂ and O from ½O₂ at rest, and has Kumagai and Oba's correction for a charge's images. A level (q/q′) is the Fermi level at which those charges' lowest forms tie. Unless they say otherwise, levels are counted from the same method's conduction edge in the perfect cell, with its atoms at rest, so a positive one is in the band. The valence edge is that cell's highest filled level, and a level under it means that the holes would rather be in the band. Two charges' forms may lie at different places, and what is calculated from both then includes the energy of that move. The edges are from a 2×2×2 mesh through Γ. Electrons that spread over more than a quarter of the atoms are the band's, and give no value. Atoms' charges and spins, lengths and harmonic wavenumbers are r²SCAN's, the last with all but the defect's own atoms held. A free energy adds the ideal gases, those atoms' modes and an O₂'s spin states, less the chosen O's three modes for each O of the film that those atoms include or replace, and no other change in the film's vibrations or edges. To see whether the glass itself had relaxed, each of r²SCAN's forms was undone and relaxed, which can miss a gain. A form one hop away wasn't, and may include one. It's the end of a hop that was recorded, and others may end lower. In, Ga and Zn count as bonded to O, F or N within 2.65, 2.35 and 2.5 Å, and to Cl within 0.35 more. Two anions are bonded within 2.1 Å, or 2.3 with Cl. A metal's count of O leaves out an added O₂. Its bond to O is broken or made if it passes that length by 0.15 Å on both sides. Coordinates are in Å from the middle of the defect's anions, or from the O that has most of a lone hole, as are a form's distances to the chosen site and to other forms. The film's change leaves out any atom that is added or taken out, with its bonds.", "film's_making": "The film is modelled by 8 cubic, periodic and stoichiometric cells of 171 atoms, with no surface and no hydrogen of their own. A learned potential cooled each from a melt, at 10 K/ps from 1,900 to 700 K, at no pressure. r²SCAN relaxed the cells to zero pressure, though a cube keeps a shear stress of about 1 GPa, and aged them: it put a vacancy (neutral, and +2) or a proton at each O, or a hydride beside each metal atom, relaxed, undid that and relaxed again, and kept any form that was over 0.04 eV lower with no O–O or metal–metal bond. A wider search can still find lower ones. A sputtered or ALD film isn't made so, and its structure may differ.", "known_errors": "At 30 sites of ten such defects in three compositions, r²SCAN's search was repeated with up to twice the starts and other random shakes. Of their 55 forms, 51 kept their energy within 0.05 eV. The other four differed by 0.3 to 0.5 eV (20 to 35% of r²SCAN's mean gap), two each way, so a search can miss a lower form. In cells four times as large, relaxed again in r²SCAN at the lower cutoff and with no new search, 55 formation energies moved by 0.13 eV, and 39 levels by 0.12 (root mean squares; both about 9% of that gap). Those of charged added O, of two holes and of two trapped electrons moved by up to 0.5. At the same structures, 16 r²SCAN levels differed in VASP by 0.04 eV, and 47 formation energies by 0.08 (root mean squares; 3 and 6% of that gap). From each method's conduction edge, 27 two-electron levels of added O, and of N, F or Cl in an O's place, lay on average 0.60 eV higher in r²SCAN than in the RPA with G₀W₀'s edge, and 0.42 higher in HSE06 (20 and 14% of G₀W₀'s gap). DD-PBE0's and HISS's differed from the RPA's by 2 and 4% of it (root mean squares).", "lab_check": "No energy or level of this defect in an amorphous film was compared with a measurement, so those and their trends with composition are unchecked. In crystals, the enthalpies of making Zn₃N₂, GaN and InN from their metals' oxides and N₂, with O₂ given off, were compared with measured ones, at 298 K and with r²SCAN's harmonic modes. HSE06's were 8% too low (0.39 eV for each N; a root mean square), which misses our bar of 0.2 eV, DD-PBE0's 8%, r²SCAN's 6% and HISS's 3%. HSE06's changes between metals were off by 22% of the measured changes, within our bar of 50%. In crystalline ZnO, the (0/−1) level's depth under the conduction edge was compared with a measured optical threshold. HSE06's was 45% too shallow (0.95 eV), which misses our bar of 0.3 eV, r²SCAN's 72%, DD-PBE0's 30% and HISS's 27%, though a threshold can overstate a level's depth. There HSE06 puts most of the neutral form's hole on N, as is observed. The level's change between oxides is unchecked. HSE06's gap of amorphous InGaZnO₄ is 21% under measured ones, and DD-PBE0's and HISS's are 8 to 9% over.", "cell": {"atoms": "In18 Ga36 Zn18 O99", "side_Å": 12.83, "film's_density_g/cm³": 5.66}, "site": "cell 3, site 118 (InGaZn), an O that was chosen at random, apart from its cell's others", "that_O_in_the_perfect_film": {"its_metals_(and_how_many_O_each_has)": "Ga at 1.84 Å (4 O), Zn at 1.92 Å (5 O), In at 2.10 Å (6 O)", "Bader_charge_e": -1.29, "electron's_potential_energy_over_the_mean_at_O_eV": 0.4, "atoms_within_3.5_Å_of_it_xyz": "O 0.00 0.00 0.00; Ga 0.97 -0.02 -1.56; Zn -1.63 -0.40 0.94; In 0.83 1.86 0.50; O 2.21 1.27 -1.07; O 0.36 0.95 2.74; O -0.39 2.61 -1.28; O -0.62 -1.85 2.20; O -2.78 1.06 -0.52; O 1.92 -1.55 -1.79; O 0.15 0.28 -3.16; Zn 0.58 -3.07 1.27; O -3.04 -1.61 0.31; Ga 0.35 -0.78 3.38"}, "cell's_gap_eV": {"r²SCAN": 1.67, "HSE06": 2.81, "DD-PBE0": 3.88, "HISS": 3.77, "HSE06, relaxed": 2.84}, "calculated_static_permittivity_in_the_correction": 12.2, "charges": [{"charge": "+1", "starting_structures": "33", "it_is": "N bonded to an O", "bonds": ["O–N at 1.545 Å"], "its_anions": [{"atom": "O", "its_metals_(and_how_many_O_each_has)": "Ga at 1.88 Å (4 O), Zn at 2.08 Å (4 O)", "Bader_charge_e": -0.94}, {"atom": "N", "its_metals_(and_how_many_O_each_has)": "Zn at 1.96 Å (3 O), Ga at 1.96 Å (3 O), In at 2.38 Å (5 O)", "Bader_charge_e": -0.88}], "from_the_chosen_site_Å": 1.57, "film's_change": {"furthest_move": "O by 0.90 Å", "move_over_0.5_Å": "2 O, 1 In, 1 Ga and 1 Zn", "bonds_broken": "2 In–O and 1 Zn–O", "bonds_made": "1 In–O, 1 Ga–O and 1 Zn–O"}, "atoms_within_3.5_Å_xyz": "O -0.68 0.22 -0.29; N 0.68 -0.22 0.29; Zn -0.19 -1.25 1.70; Ga -0.70 1.83 -1.26; Ga 2.04 -0.74 -1.03; Zn -2.00 -1.34 -0.70; O 1.03 2.30 -1.07; In 2.19 1.59 0.60; O -1.71 -2.31 0.90; O -1.42 -0.04 2.73; O 1.43 -0.48 -2.73; O -1.43 -1.71 -2.48; O -1.73 2.93 -0.05; In -2.61 1.38 1.74; O 1.05 2.71 1.86", "its_own_atoms'_wavenumbers_cm⁻¹": [751, 659, 549, 420, 318, 233], "highest_filled_Kohn–Sham_level,_where_it's_over_the_valence_edge_and_lies_at_the_defect,_from_the_conduction_edge_eV": {"HISS": -3.61, "HSE06, relaxed": -2.6}, "formation_energy_eV": {"r²SCAN": 5.88, "HSE06": 6.08, "DD-PBE0": 6.58, "HISS": 6.73, "HSE06, relaxed": 6.1}, "of_which_the_images'_correction_in_r²SCAN_eV": 0.09, "to_add_for_a_free_energy_eV": {"against": "1 bar of N₂ and 0.2 bar of O₂"}}, {"charge": "0", "starting_structures": "7, of which 1 shared their charge with a band, or had no bond to hold it", "its_anions": [{"atom": "N", "its_metals_(and_how_many_O_each_has)": "Ga at 1.90 Å (3 O), Zn at 1.92 Å (4 O), In at 2.15 Å (5 O)", "Bader_charge_e": -1.12, "spin": 0.81}], "atoms_with_at_least_0.1_of_the_hole's_spin": [{"atom": "N", "its_metals_(and_how_many_O_each_has)": "Ga at 1.90 Å (3 O), Zn at 1.92 Å (4 O), In at 2.15 Å (5 O)", "Bader_charge_e": -1.12, "spin": 0.81, "is_the_defect's_own_atom": true}], "from_the_chosen_site_Å": 0.15, "film's_change": {"furthest_move": "O by 0.10 Å"}, "atoms_within_3.5_Å_xyz": "N 0.00 0.00 0.00; Ga 1.11 -0.05 -1.54; Zn -1.52 -0.49 1.07; In 0.97 1.84 0.55; O 2.36 1.23 -1.03; O -0.27 2.56 -1.25; O -2.67 1.04 -0.46; O 0.49 0.89 2.85; O -0.48 -1.90 2.30; O 2.07 -1.60 -1.71; O 0.34 0.22 -3.16; O -2.95 -1.66 0.41; Zn 0.70 -3.14 1.36; Ga -2.06 2.34 -1.56", "formation_energy_eV": {"r²SCAN": 4.38, "HSE06": 4.45, "DD-PBE0": 4.45, "HISS": 4.5, "HSE06, relaxed": 4.45}}, {"charge": "−1", "starting_structures": "34", "it_is": "a nitride ion", "its_anions": [{"atom": "N", "its_metals_(and_how_many_O_each_has)": "Ga at 1.89 Å (3 O), Zn at 1.97 Å (3 O), Zn at 2.04 Å (3 O), In at 2.17 Å (5 O)", "Bader_charge_e": -1.59}], "from_the_chosen_site_Å": 0.52, "film's_change": {"furthest_move": "Zn by 1.26 Å", "move_over_0.5_Å": "2 Zn, 3 O and 1 In", "bonds_broken": "2 In–O and 3 Zn–O", "bonds_made": "2 Zn–O"}, "atoms_within_3.5_Å_xyz": "N 0.00 0.00 0.00; Ga 1.42 -0.10 -1.24; Zn -1.08 -0.51 1.57; Zn -1.86 -0.28 -0.80; In 0.96 1.82 0.68; O -0.11 2.72 -1.11; O 2.53 1.33 -0.74; O -2.60 -1.46 0.64; O 0.93 0.02 -3.05; O -2.87 1.33 -0.58; O 2.50 -1.57 -1.32; O 0.56 0.85 3.08; O -0.15 -1.94 2.64; O -2.13 -0.74 -2.66; O -2.35 0.77 2.46", "its_own_atoms'_wavenumbers_cm⁻¹": [720, 479, 361], "highest_filled_Kohn–Sham_level,_where_it's_over_the_valence_edge_and_lies_at_the_defect,_from_the_conduction_edge_eV": {"r²SCAN": -0.78, "HSE06": -1.73, "DD-PBE0": -2.75, "HISS": -2.54, "HSE06, relaxed": -1.75}, "formation_energy_eV": {"r²SCAN": 4.18, "HSE06": 3.9, "DD-PBE0": 3.48, "HISS": 3.63, "HSE06, relaxed": 3.87}, "of_which_the_images'_correction_in_r²SCAN_eV": 0.11, "to_add_for_a_free_energy_eV": {"against": "1 bar of N₂ and 0.2 bar of O₂"}}], "between_the_charges'_forms_in_r²SCAN_Å": {"+1 and 0": 1.4, "+1 and −1": 1.2, "0 and −1": 0.4}, "levels_from_the_conduction_edge_eV": {"(+1/−1)": {"r²SCAN": -0.85, "HSE06": -1.09, "DD-PBE0": -1.55, "HISS": -1.55, "HSE06, relaxed": -1.12}, "(+1/0)": {"r²SCAN": -1.5, "HSE06": -1.63, "DD-PBE0": -2.13, "HISS": -2.23, "HSE06, relaxed": -1.65}, "(0/−1)": {"r²SCAN": -0.2, "HSE06": -0.55, "DD-PBE0": -0.97, "HISS": -0.87, "HSE06, relaxed": -0.58}}, "those_levels_over_the_valence_edge_eV": {"(+1/−1)": {"r²SCAN": 0.82, "HSE06": 1.72, "DD-PBE0": 2.33, "HISS": 2.22, "HSE06, relaxed": 1.73}, "(+1/0)": {"r²SCAN": 0.18, "HSE06": 1.18, "DD-PBE0": 1.75, "HISS": 1.54, "HSE06, relaxed": 1.19}, "(0/−1)": {"r²SCAN": 1.47, "HSE06": 2.26, "DD-PBE0": 2.91, "HISS": 2.9, "HSE06, relaxed": 2.26}}, "correlation_energy_U,_the_second_electron's_level_less_the_first's_eV": {"r²SCAN": 1.29, "HSE06": 1.08, "DD-PBE0": 1.16, "HISS": 1.36, "HSE06, relaxed": 1.07}, "stablest_of_these_charges_at_the_conduction_edge,_before_any_hop": {"r²SCAN": "−1", "HSE06": "−1", "DD-PBE0": "−1", "HISS": "−1", "HSE06, relaxed": "−1"}, "those_methods_agree_on_it": true, "formation_energy_of_this_site's_bare_vacancy,_before_any_settling_elsewhere,_by_charge_eV": {"+2": {"r²SCAN": 3.79, "HSE06": 3.99, "DD-PBE0": 4.9, "HISS": 4.94, "HSE06, relaxed": 4.05}, "0": {"r²SCAN": 4.06, "HSE06": 3.91, "DD-PBE0": 4.0, "HISS": 4.4, "HSE06, relaxed": 3.91}}, "energy_of_filling_it_from_½N₂,_with_electrons_at_the_conduction_edge_eV": {"from charge 0 to −1": {"r²SCAN": 0.11, "HSE06": -0.01, "DD-PBE0": -0.52, "HISS": -0.77, "HSE06, relaxed": -0.04}, "from charge +2 to −1": {"r²SCAN": 0.39, "HSE06": -0.09, "DD-PBE0": -1.42, "HISS": -1.31, "HSE06, relaxed": -0.19}}, "repeats": [{"method": "r²SCAN in VASP 6.6.1, with its usual PAW potentials (In_d, Ga_d, Zn, O and N), at 600 eV and at the same k-point and structures. Where a filled level lies within 0.5 eV of the conduction edge, the lower of a singlet and a triplet is taken. A charged cell's PBEsol start warns of BRMIX, as it begins from neutral atoms. The gases, the alignment, the gap and the edge are VASP's own, the last two from a run at Γ alone.", "cell's_gap_eV": 1.64, "formation_energy_by_charge_eV": {"+1": 5.85, "−1": 4.17}, "level_(+1/−1)_from_the_conduction_edge_eV": -0.84}], "notes": ["At charge −1, the film doesn't go back once the defect is undone, but in r²SCAN stays 0.07 eV over where it began."], "note_on_the_runs": "A run of rough relaxations has up to four, with the time of all and the steps of the longest.", "run_times": ["rough r²SCAN relaxations of a search, in our DFT code, 41 runs (171 atoms): 92 to 2,567 s each on 4 vCPUs (AMD EPYC, Intel Xeon).", "relaxations with a learned potential, and not DFT, 2 runs (171 atoms): 5 to 7 s each on one shared H100.", "r²SCAN relaxation and single point, in our DFT code, 4 runs (171 atoms): 153 to 633 s each on 8 vCPUs (AMD EPYC, Intel Xeon).", "single points in HSE06, DD-PBE0, HISS, with the search for lower states, in our DFT code, 3 runs (171 atoms): 47 to 89 s each on one H100.", "HSE06 relaxation and single point, in our DFT code, 3 runs (171 atoms): 29 to 59 s each on one H100.", "r²SCAN force constants by finite differences, in our DFT code, 3 runs (171 atoms): 205 to 1,442 s each on 8 vCPUs (AMD EPYC, Intel Xeon).", "the molecule N₂ in each method, with its modes, in our DFT code (2 atoms): 206 s on 8 vCPUs (AMD EPYC).", "the molecule O₂ in each method, in our DFT code (2 atoms): 88 s on one H200.", "rough r²SCAN relaxations of a search, in our DFT code (171 atoms): 50 s on 8 vCPUs (AMD EPYC).", "r²SCAN relaxation and single point, in our DFT code (171 atoms): 15 s on one H200.", "single points in HSE06, DD-PBE0, HISS, with the search for lower states, in our DFT code (171 atoms): 42 s on one H200.", "HSE06 relaxation and single point, in our DFT code (171 atoms): 29 s on one H200.", "single points in r²SCAN, HSE06, DD-PBE0, HISS, with the search for lower states, in our DFT code (171 atoms): 118 s on one H200.", "single points in HSE06, with the search for lower states, in our DFT code (171 atoms): 37 s on one H200."]}